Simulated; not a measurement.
{"material": "amorphous Co₇₀P₁₈B₁₂", "nominal_atomic_percent": {"B": 12.0, "Co": 70.0, "P": 18.0}, "how_its_cells_were_made": "The learned potential PET-OMat-S 1.0 cooled 4 melts of about 100 atoms (starting temperature 2400 K) at 65 to 67 K/ps, with its pressure corrected to DFT's, to 45% of their starting temperature, and then to 300 K in a few ps. VASP, in r²SCAN at one k-point, with collinear spin from a ferromagnetic start, then relaxed each glass's atoms and volume at 0 K. So fast a quench leaves more disorder than a real glass has, and the composition may really crystallise or unmix.", "cell": "Number 3 of 4. One cell's values scatter about the glass's.", "atoms_in_the_cell": {"B": 12, "Co": 70, "P": 18}, "structure": {"method": "A learned potential's quench, relaxed in r²SCAN by VASP.", "cubic_cell_side_angstrom": 10.072, "positions_angstrom": {"B": [[1.25, 2.44, 1.26], [9.03, 1.67, 9.08], [6.31, 0.48, 8.84], [4.13, 3.44, 2.89], [2.89, 4.49, 2.06], [3.62, 4.77, 4.97], [0.84, 3.23, 7.11], [9.69, 9.73, 8.8], [1.56, 7.29, 7.39], [7.78, 8.57, 0.95], [8.16, 9.35, 3.91], [9.44, 9.04, 0.32]], "Co": [[2.72, 3.88, 7.87], [6.74, 3.06, 5.12], [7.04, 2.48, 8.98], [4.85, 4.08, 6.61], [4.44, 9.13, 3.94], [3.99, 6.72, 4.55], [0.36, 1.3, 7.75], [3.36, 2.72, 0.85], [1.94, 5.5, 3.67], [4.1, 2.71, 4.81], [6.02, 2.69, 2.64], [4.08, 1.24, 2.7], [5.49, 4.84, 4.1], [8.93, 9.82, 2.16], [0.76, 5.29, 7.75], [9.32, 7.04, 1.01], [0.39, 2.02, 5.29], [8.2, 3.67, 3.29], [10.06, 1.96, 2.72], [1.06, 3.16, 9.44], [7.29, 4.24, 0.97], [0.61, 7.59, 9.21], [8.18, 8.17, 8.98], [8.45, 5.46, 9.17], [7.81, 7.69, 2.75], [0.4, 0.87, 0.23], [6.05, 8.9, 7.6], [1.03, 8.9, 1.48], [5.99, 8.88, 0.08], [8.81, 7.79, 4.92], [4.29, 0.21, 8.46], [8.22, 1.26, 4.22], [6.78, 9.61, 5.35], [2.59, 0.7, 4.5], [9.44, 4.28, 5.82], [1.94, 9.57, 8.34], [6.5, 10.07, 2.68], [4.9, 4.86, 1.67], [4.56, 2.6, 8.52], [9.08, 2.94, 0.58], [6.32, 7.38, 4.53], [7.89, 0.49, 0.13], [0.85, 4.32, 1.72], [0.67, 6.48, 5.62], [2.43, 8.42, 5.92], [2.91, 0.23, 0.64], [1.74, 6.66, 1.33], [5.97, 4.9, 8.98], [4.37, 0.33, 6.06], [2.25, 2.89, 3.19], [2.66, 4.86, 10.07], [8.03, 0.39, 7.69], [6.06, 1.69, 6.91], [5.45, 7.5, 2.34], [1.91, 3.96, 5.57], [5.32, 1.12, 0.47], [6.94, 6.59, 0.64], [5.66, 6.32, 6.75], [7.23, 4.3, 7.12], [0.31, 9.76, 4.07], [0.05, 8.65, 7.05], [2.92, 5.97, 6.54], [9.14, 3.39, 8.07], [2.62, 1.79, 6.76], [3.71, 7.79, 8.02], [9.41, 5.77, 3.55], [8.67, 6.34, 7.0], [7.52, 5.47, 5.09], [4.25, 6.8, 0.22], [2.2, 8.06, 3.54]], "P": [[3.56, 6.44, 2.44], [3.97, 5.58, 8.41], [2.6, 8.25, 10.02], [8.44, 2.07, 6.32], [7.98, 8.44, 6.76], [7.93, 1.74, 2.01], [2.56, 1.61, 9.02], [0.35, 3.85, 3.9], [6.01, 7.11, 8.83], [0.41, 5.44, 9.98], [4.65, 8.23, 6.02], [0.1, 7.68, 3.06], [4.58, 9.38, 1.65], [5.63, 1.16, 4.39], [7.14, 5.6, 2.71], [1.74, 0.66, 2.46], [5.5, 3.27, 0.33], [1.2, 0.14, 6.09]]}}, "density": {"method": "The volume that VASP's r²SCAN gave after the learned potential's quench.", "known_error": "Against 31 measured amorphous metals it was 3% high on average, and its root-mean-square error in a change was 9%.", "g_per_cm3": 7.82}}